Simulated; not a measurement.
{"formula": "Ca2Ni3Sn5", "space_group": "Cmc2_1", "property": "Bader charges", "method": {"name": "r²SCAN, with Bader's analysis of the density", "program": "our DFT code", "known_error": "In our tests on over 100 crystals, our DFT code's and VASP's mean charges of an element differed by 0.01 e in the median, and by about 0.3 e at most, in perchlorates, where our DFT code's match a calculation with all the electrons."}, "notes": ["Sites are numbered by element in the order of the structure's list, and are given only where an element's atoms differ by 0.05 e or more.", "A Bader charge is not an oxidation state: in a salt it's usually smaller, and in an alloy it also counts how the atoms share the space.", "Our own script averages the atoms' charges, and gives any maximum of the density on a bond between two like atoms of a non-metal or metalloid to those atoms.", "Electrons between the atoms, as in an electride, count as an atom's unless the density has a maximum there.", "The values leave out spin–orbit coupling."], "structure": {"cell": {"a": 4.329, "b": 26.093, "c": 7.169}, "sites": [["Ca", "4a", 0, 0.0256, 0], ["Ca", "4a", 0, 0.3276, 0.016], ["Ni", "4a", 0, 0.1076, 0.7424], ["Ni", "4a", 0, 0.2783, 0.524], ["Ni", "4a", 0, 0.4489, 0.7845], ["Sn", "4a", 0, 0.0936, 0.3812], ["Sn", "4a", 0, 0.2037, 0.8148], ["Sn", "4a", 0, 0.2121, 0.2341], ["Sn", "4a", 0, 0.3797, 0.497], ["Sn", "4a", 0, 0.4519, 0.1639]], "relaxed_in": "r²SCAN", "starting_structure": "a calculated one from the Alexandria database"}, "values": {"mean_charges_e": {"Ca": 1.34, "Ni": -0.65, "Sn": -0.14}, "charges_of_unlike_sites_e": {"Ni1": -0.7, "Ni2": -0.56, "Ni3": -0.68, "Sn1": -0.21, "Sn2": -0.03, "Sn3": -0.19, "Sn4": 0.04, "Sn5": -0.32}, "mean_basin_volumes_Å3": {"Ca": 13.4, "Ni": 17.3, "Sn": 24.8}}, "ground_state": {"method": "r²SCAN", "program": "our DFT code", "energy_above_hull_meV_per_atom": 28, "magnetic_order": "none"}, "run_times": {"this_property": ["Our DFT code, r²SCAN single point with Bader charges (20 atoms, 288 k-points): 66 s on 16 vCPUs (Intel Xeon)."]}}